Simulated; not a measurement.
{"material": "AlN with Mg on 16.7% of the cation sites and Hf on 16.7% of the cation sites, as a (0001) film at -1% biaxial strain", "wanted": "its permittivity, stiffness and piezoelectric constants", "series": ["AlN with 8 Mg on cation sites and 8 X on cation sites, in a cell of 48 formula units, as a film at -1% strain: the element X changes", "AlN with n Mg on cation sites and n Hf on cation sites, in a cell of 48 formula units, as a film at -1% strain: the number n changes", "AlN with 8 Mg on cation sites and 8 Hf on cation sites, in a cell of 48 formula units, as a film: the strain changes", "AlN with 8 X on cation sites and 8 Hf on cation sites, in a cell of 48 formula units, as a film at -1% strain: the element X changes"], "method": "Plane-wave PAW DFT in our DFT code, at 0 K, in a neutral periodic cell of 48 formula units, Al32Mg8Hf8N48, with a smooth cutoff centred at 570 eV (510 in HSE06). Structures were searched with the learned potential PET-MAD, and relaxed on the forces of r²SCAN+rVV10. The cations are in one fixed quasi-random arrangement. The film is a bulk cell with no surfaces, whose plane is held at this strain from the same composition's stress-free wurtzite phase (positive is tensile). Its height is free. Values in r²SCAN, PBEsol and LDA are each relaxed again in that functional, on its own lattice. Gaps are between the last filled and the first empty level on four k-points that include Γ, after a search for lower electronic states, and HSE06's are on the r²SCAN+rVV10 structures. Optical permittivities and Born charges are by perturbation theory, on k-points that our DFT code refines. The ions' harmonic response, the stiffness and the Berry phases are by finite differences on the k-point (¼, ¼, ¼).", "definitions": "Permittivities are relative and at fixed strain, stiffnesses are at fixed field, and piezoelectric constants are the proper ones. All are those of one domain, with no part from moving walls, hopping defects or a change of phase. Axis 3 is c, from a cation to the anion that it bonds along c, and the tensors are averaged about it. d33f = e33/C33 and e31f = e31 − e33·C13/C33 are a clamped film's, kt² = e33²/(e33² + ε₀·ε33·C33), and the sound speed is the longitudinal one at open circuit. Stiffnesses are the slopes of the stress in the strained state, and C13 is that of σ3. The effective polar frequency is that at which one vibration with all the Born charges' strength would give the ions' part of the permittivity. The shifts are means along axis 3, for a field or a strain along it, and linearity is tested only there. Coordinations are Hoppe's effective ones.", "known_errors": ["Mean errors of r²SCAN+rVV10 against measurements at room temperature, with marks that were set beforehand: undoped wurtzites' stiffness, 5% on 15 values (mark 10%); undoped wurtzites' piezoelectric constants, 17% on 6 values (mark 20%); undoped wurtzites' static permittivity, 8% on 5 values (mark 15%); AlScN's stiffness, 5% on 14 values (mark 10%) and 8% on 6 changes with doping (mark 50%); AlScN's piezoelectric constants e, 10% on 11 values (mark 20%) and 22% on 2 changes with doping (mark 50%); AlScN's piezoelectric constants d, 13% on 7 values (mark 30%); d33 in wurtzite alloys other than AlScN, 57% on 4 values (mark 30%), which misses; their gain in d33, 37% on 6 changes with doping (mark 50%); AlN alloys' coupling, 36% on 7 values (mark 30%) and 65% on 2 changes with doping (mark 50%), which misses; AlN alloys' sound speed, 6% on 5 values (mark 7%) and 20% on 3 changes with doping (mark 50%); AlN alloys' static permittivity, 19% on 8 values (mark 20%); wurtzites' optical permittivity, 12% on 11 values (mark 10%) and 37% on 5 changes with doping (mark 50%), which misses.", "For AlN and its alloys alone, the sizes were off by these amounts: static permittivity −35 to +15% (9 values); constants e −13 to +24% (14 values); constants d −22 to +28% (9 values); coupling −4 to +94% (7 values); stiffness −16 to +14% (19 values); optical permittivity −6 to −3% (3 values).", "Most alloys' measured values are films' or resonators', and laboratories differ by up to about half, so that error may not all be the method's. Strained films, GaN's piezoelectric constants and hosts other than AlN, GaN and ZnO weren't checked against measurements.", "Against denser k-meshes, in three alloys, the semilocal permittivities, stiffnesses and e33 moved by 0.2% at most, and the shears' e by under 2%.", "In 8 polar cells VASP, along our DFT code's patterns of shifts, differed on average by 12.6% in the ions' part of ε33, 1.2% in e33 and 0.3% in C33.", "In 12 nitride alloys, the standard deviation between two or three quasi-random arrangements was 0 to 8% in e33, 1 to 12% in d33f and 0 to 5% in ε33."], "phases": {"wurtzite": {"static_permittivity_33": {"r²SCAN+rVV10": 11.41, "r²SCAN": 11.38, "PBEsol": 12.18, "LDA": 12.01}, "static_permittivity_11": {"r²SCAN+rVV10": 8.8, "r²SCAN": 8.81, "PBEsol": 9.39, "LDA": 9.21}, "optical_permittivity_33": {"r²SCAN+rVV10": 5.0, "r²SCAN": 4.98, "PBEsol": 5.49, "LDA": 5.42}, "optical_permittivity_11": {"r²SCAN+rVV10": 4.76, "r²SCAN": 4.73, "PBEsol": 5.2, "LDA": 5.13}, "e33_C_per_m2": {"r²SCAN+rVV10": 2.06, "r²SCAN": 1.97, "PBEsol": 2.11, "LDA": 2.24}, "e31_C_per_m2": {"r²SCAN+rVV10": -0.71, "r²SCAN": -0.68, "PBEsol": -0.72, "LDA": -0.74}, "e15_C_per_m2": {"r²SCAN+rVV10": -0.36, "r²SCAN": -0.34, "PBEsol": -0.38, "LDA": -0.4}, "d33f_pm_per_V": {"r²SCAN+rVV10": 7.96, "r²SCAN": 7.59, "PBEsol": 8.96, "LDA": 9.17}, "e31f_C_per_m2": {"r²SCAN+rVV10": -1.69, "r²SCAN": -1.6, "PBEsol": -1.8, "LDA": -1.92}, "thickness_coupling_kt2_percent": {"r²SCAN+rVV10": 13.9, "r²SCAN": 12.9, "PBEsol": 14.9, "LDA": 16.2}, "C33_GPa": {"r²SCAN+rVV10": 258, "r²SCAN": 260, "PBEsol": 236, "LDA": 244}, "C11_GPa": {"r²SCAN+rVV10": 323, "r²SCAN": 323, "PBEsol": 301, "LDA": 315}, "C12_GPa": {"r²SCAN+rVV10": 148, "r²SCAN": 145, "PBEsol": 143, "LDA": 151}, "C13_GPa": {"r²SCAN+rVV10": 123, "r²SCAN": 120, "PBEsol": 120, "LDA": 128}, "C44_GPa": {"r²SCAN+rVV10": 94, "r²SCAN": 94, "PBEsol": 86, "LDA": 89}, "sound_speed_along_c_km_per_s": {"r²SCAN+rVV10": 7.88, "r²SCAN": 7.87, "PBEsol": 7.59, "LDA": 7.68}, "gap_eV": {"r²SCAN+rVV10": 2.69, "r²SCAN": 2.71, "PBEsol": 2.27, "LDA": 2.26, "HSE06": 3.46}, "lattice_constants_A": {"r²SCAN+rVV10": [3.203, 5.083], "r²SCAN": [3.207, 5.095], "PBEsol": [3.211, 5.087], "LDA": [3.186, 5.04]}, "what_explains_them_in_r²SCAN+rVV10": {"c_over_a": 1.587, "mean_u": 0.3853, "least_and_most_buckling_of_a_column_A": [0.38, 0.69], "volume_per_cation_site_A3": 22.59, "density_g_per_cm3": 4.837, "by_element": {"Al": {"coordination": 3.9, "bond_A": 1.895, "bader_charge_e": 2.5, "born_charge_11_33_e": [2.6, 2.72], "shift_against_N_pm_per_MV_per_cm": 0.23, "shift_against_N_pm_per_percent_of_strain": 0.86}, "Mg": {"coordination": 3.9, "bond_A": 2.05, "bader_charge_e": 1.69, "born_charge_11_33_e": [1.84, 2.01], "shift_against_N_pm_per_MV_per_cm": 0.29, "shift_against_N_pm_per_percent_of_strain": 1.37}, "Hf": {"coordination": 4.0, "bond_A": 2.034, "bader_charge_e": 2.31, "born_charge_11_33_e": [3.55, 3.93], "shift_against_N_pm_per_MV_per_cm": 0.41, "shift_against_N_pm_per_percent_of_strain": 2.42}, "N": {"coordination": 3.8, "bond_A": 1.932, "bader_charge_e": -2.33, "born_charge_11_33_e": [-2.63, -2.81]}}, "mean_stress_in_the_plane_GPa": -3.4, "effective_polar_frequency_11_33_per_cm": [620, 522], "ions'_part_of_the_permittivity_33": {"linear": 6.41, "between fields of ±1 MV/cm": 6.4}, "with_the_ions_clamped": {"e33_C_per_m2": -0.51, "C33_GPa": 413}, "ions'_part_of_e33_C_per_m2": {"linear": 2.56, "between strains of ±0.5%": 2.57}}}}, "changes": {"from": "AlN with Mg on 16.7% of the cation sites and Hf on 16.7% of the cation sites, as a (0001) film at 0% biaxial strain", "the wurtzite phase's static permittivity along c": {"r²SCAN+rVV10": -0.53, "r²SCAN": -0.52, "PBEsol": -0.61, "LDA": -0.6, "methods_agree_on_the_sign": "yes"}, "the wurtzite phase's e33, in C/m²": {"r²SCAN+rVV10": -0.31, "r²SCAN": -0.31, "PBEsol": -0.34, "LDA": -0.34, "methods_agree_on_the_sign": "yes"}, "the wurtzite phase's d33 with its plane clamped, in pm/V": {"r²SCAN+rVV10": -2.26, "r²SCAN": -2.16, "PBEsol": -2.77, "LDA": -2.79, "methods_agree_on_the_sign": "yes"}, "the wurtzite phase's thickness coupling kt², in %": {"r²SCAN+rVV10": -4.7, "r²SCAN": -4.5, "PBEsol": -5.4, "LDA": -5.5, "methods_agree_on_the_sign": "yes"}, "the wurtzite phase's C33, in GPa": {"r²SCAN+rVV10": 26, "r²SCAN": 26, "PBEsol": 27, "LDA": 28, "methods_agree_on_the_sign": "yes"}}, "r²SCAN+rVV10_structure_of_the_wurtzite_phase": {"cell_A": [[9.61, 0.0, 0.0], [0.0, 11.097, 0.0], [0.0, 0.0, 10.166]], "fractional_positions": {"Al": "0.9940 0.0089 0.9976; 0.1669 0.2417 0.0010; 0.0025 0.1609 0.2494; 0.9939 0.0063 0.5021; 0.1604 0.2491 0.5033; 0.9989 0.1688 0.7493; 0.1667 0.4095 0.7477; 0.9957 0.6736 0.2591; 0.1616 0.9299 0.2518; 0.9956 0.4968 0.5152; 0.9887 0.6678 0.7474; 0.1648 0.9304 0.7513; 0.3291 0.1660 0.2563; 0.5041 0.4046 0.2536; 0.5065 0.2447 0.5050; 0.3370 0.4935 0.0047; 0.5055 0.7532 0.9911; 0.5043 0.9274 0.2569; 0.5121 0.7575 0.5088; 0.4996 0.9144 0.7482; 0.8321 0.2401 0.9933; 0.6681 0.1572 0.2559; 0.6698 0.9977 0.5021; 0.8330 0.2437 0.5066; 0.6689 0.1614 0.7434; 0.8270 0.4110 0.7471; 0.6597 0.5000 0.9912; 0.8348 0.9242 0.2548; 0.6725 0.4999 0.5120; 0.8307 0.7559 0.5068; 0.6695 0.6683 0.7524; 0.8357 0.9220 0.7513", "Mg": "0.1662 0.4065 0.2497; 0.3392 0.0003 0.0008; 0.3384 0.0058 0.4937; 0.3325 0.1611 0.7395; 0.5032 0.4140 0.7457; 0.3411 0.6667 0.7592; 0.6688 0.9940 0.9955; 0.8250 0.7610 0.9952", "Hf": "0.9975 0.4946 0.9876; 0.1561 0.7620 0.9857; 0.1666 0.7592 0.5118; 0.5021 0.2470 0.9943; 0.3336 0.6709 0.2297; 0.3343 0.4926 0.4957; 0.8355 0.4085 0.2529; 0.6701 0.6694 0.2468", "N": "0.9969 0.0020 0.1891; 0.1630 0.2357 0.1868; 0.9957 0.1682 0.4377; 0.1493 0.4156 0.4498; 0.9988 0.0062 0.6872; 0.1515 0.2536 0.6867; 0.9995 0.1731 0.9386; 0.1786 0.4098 0.9413; 0.9966 0.5138 0.1898; 0.1504 0.7610 0.1954; 0.9927 0.6618 0.4488; 0.1487 0.9229 0.4358; 0.9964 0.4987 0.7052; 0.1530 0.7567 0.7131; 0.9901 0.6641 0.9307; 0.1551 0.9336 0.9368; 0.3339 0.9999 0.2123; 0.5042 0.2431 0.2011; 0.3320 0.1890 0.4407; 0.5209 0.4118 0.4400; 0.3325 0.9820 0.6909; 0.5142 0.2426 0.6856; 0.3263 0.1724 0.9428; 0.4976 0.4244 0.9482; 0.3467 0.4908 0.1975; 0.5057 0.7661 0.1832; 0.3450 0.6749 0.4372; 0.5169 0.9102 0.4389; 0.3204 0.4963 0.6888; 0.5139 0.7500 0.6892; 0.3360 0.6618 0.9760; 0.5000 0.9043 0.9310; 0.6696 0.9994 0.2018; 0.8333 0.2369 0.1852; 0.6718 0.1642 0.4420; 0.8342 0.4144 0.4540; 0.6698 0.9976 0.6884; 0.8341 0.2487 0.6910; 0.6765 0.1670 0.9288; 0.8179 0.4069 0.9409; 0.6612 0.4911 0.1847; 0.8422 0.7591 0.2030; 0.6712 0.6640 0.4479; 0.8361 0.9172 0.4442; 0.6802 0.5075 0.6927; 0.8324 0.7537 0.6921; 0.6583 0.6596 0.9430; 0.8481 0.9257 0.9314"}}, "run_times": ["one phase's search with PET-MAD, and its r²SCAN+rVV10 relaxations in our DFT code, 2 runs (96 atoms): 214 to 272 s each on 8 vCPUs (AMD EPYC).", "one phase's r²SCAN+rVV10 relaxations in our DFT code as a clamped film, with starts and steps from PET-MAD (96 atoms): 276 s on 8 vCPUs (Intel Xeon).", "r²SCAN+rVV10 relaxations and responses to fields and strains, for 1 phase, in our DFT code (96 atoms): 1,896 s on 16 vCPUs (Intel Xeon).", "the phases relaxed again in r²SCAN, in our DFT code, with steps from PET-MAD (96 atoms): 149 s on 8 vCPUs (Intel Xeon).", "r²SCAN relaxations and responses to fields and strains, for 1 phase, in our DFT code (96 atoms): 702 s on 16 vCPUs (Intel Xeon).", "the phases relaxed again in PBEsol, in our DFT code, with steps from PET-MAD (96 atoms): 95 s on 8 vCPUs (Intel Xeon).", "PBEsol relaxations and responses to fields and strains, for 1 phase, in our DFT code (96 atoms): 598 s on 16 vCPUs (AMD EPYC).", "the phases relaxed again in LDA, in our DFT code, with steps from PET-MAD (96 atoms): 95 s on 8 vCPUs (Intel Xeon).", "LDA relaxations and responses to fields and strains, for 1 phase, in our DFT code (96 atoms): 300 s on 16 vCPUs (AMD EPYC).", "HSE06 single points in our DFT code, with a search for lower electronic states (96 atoms): 248 s on 16 vCPUs (Intel Xeon)."]}